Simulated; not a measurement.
{"formula": "DyPtGe", "space_group": "Pnma", "property": "Bader charges", "method": {"name": "r²SCAN, with Bader's analysis of the density", "program": "our DFT code", "known_error": "In our tests on ten compounds of lanthanides with 4f in the core, our DFT code's charge on the lanthanide was 0.03 to 0.08 e higher than VASP's, and no other element's differed by more."}, "notes": ["A Bader charge is not an oxidation state: in a salt it's usually smaller, and in an alloy it also counts how the atoms share the space.", "Our own script averages the atoms' charges, and gives any maximum of the density on a bond between two like atoms of a non-metal or metalloid to those atoms.", "Electrons between the atoms, as in an electride, count as an atom's unless the density has a maximum there.", "The values leave out spin–orbit coupling.", "The remaining notes are on the crystal's structure and ground state.", "A real form can lie above another if it is made at high pressure or temperature. DFT can also misrank two forms, as r²SCAN puts rutile above anatase, and hcp Co above bcc.", "Dy is calculated as trivalent, with its 4f electrons held in the core, so their moment and levels are left out. Its PAW file is pslibrary's, regenerated with an added f projector that was set by agreement with VASP.", "The ground state's values with spin–orbit coupling are our DFT code's without it, plus the changes that VASP finds in r²SCAN, since our DFT code can't add it with our PAW files that hold 4f electrons in the core."], "caution": "The crystal's structure or ground state is in some doubt; see the notes after the results.", "structure": {"cell": {"a": 7.016, "b": 4.349, "c": 7.565}, "sites": [["Dy", "4c", -0.0032, 0.25, 0.2048], ["Pt", "4c", 0.205, 0.25, 0.5835], ["Ge", "4c", 0.3102, 0.25, 0.9112]], "relaxed_in": "r²SCAN", "starting_structure": "a measured one from the Crystallography Open Database"}, "values": {"mean_charges_e": {"Dy": 1.68, "Pt": -1.48, "Ge": -0.2}, "mean_basin_volumes_Å3": {"Dy": 15.7, "Pt": 24.4, "Ge": 17.6}}, "ground_state": {"method": "r²SCAN", "program": "our DFT code", "energy_above_hull_meV_per_atom": 8, "magnetic_order_without_4f_moments": "none"}, "notes_on_the_results": {"notes": ["The remaining notes are on the crystal's structure and ground state.", "The crystal lies 8 meV per atom above another structure of this formula, one built by analogy with a form of DyPdGe, in space group Pmmn."]}, "run_times": {"this_property": ["Our DFT code, r²SCAN single point with Bader charges (12 atoms, 400 k-points): 18 s on 16 vCPUs (AMD EPYC)."]}}